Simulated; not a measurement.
{"formula": "P", "space_group": "Cmce", "property": "point defect", "of": {"defect": "Se on P's site"}, "method": {"name": "r²SCAN+rVV10 supercell at one k-point, searched from several starting structures in PBEsol, corrected for its size, and set against HSE06's band edges, with the energies of the states that are stable or nearly so from a larger supercell of 96 atoms", "program": "VASP 6.6.1, with our DFT code for the band edges and the permittivity, and pydefect 0.10.1 for the correction", "known_error": "Twenty donors' levels were 0.15 eV from measured ones on average, but the seven deeper than 0.1 eV were 0.4 off and the worst 1.4; formation energies were 0.5 eV off for Schottky and Frenkel pairs, nearly all in halides, and a like calculation of neutral oxygen vacancies was 0.8 eV off; those tests had no larger supercell and no host whose gap r²SCAN closes."}, "notes": ["Charges from +1 to −1 were calculated, in a supercell of 48 atoms whose images lie 9.9 Å apart. There, at one mean-value k-point, away from Γ, VASP relaxed eight defect structures with PBEsol, and then, with r²SCAN+rVV10, the best at each charge that the defect held. A relaxation stops, often at its first step in the second functional, once it is predicted to gain under 4 meV more in the first or 8 meV in the second, and that gain is counted. One that runs out of steps may have up to 50 meV left. The size correction (after Kumagai and Oba) uses a static permittivity of 7.0 to 13.4 by axis, from our DFT code's perturbation theory with r²SCAN. That functional gives this crystal next to no gap, so the permittivity is a rough one, from a coarse k-mesh that avoids the points of high symmetry, and with the response to a field in HSE06."], "caution": "Some of these results are doubtful; see the notes after them.", "structure": {"cell": {"a": 3.302, "b": 10.695, "c": 4.467}, "sites": [["P", "8f", 0, 0.0991, 0.0851]], "relaxed_in": "r²SCAN+rVV10", "starting_structure": "a measured one from the Crystallography Open Database"}, "values": {"host_band_gap_eV": 0.4, "stable_charges": [1, 0], "transition_levels": [{"charges": "+1/0", "above_valence_band_eV": 0.12, "below_conduction_band_eV": 0.28}], "formation_energy_with_fermi_level_at_valence_band_top_eV": {"+1": 1.24, "0": 1.36, "-1": 1.85}, "formation_energy_with_fermi_level_in_mid_gap_eV": 1.36, "growth_for_these_energies": {"favours_the_defect": "most", "chemical_potentials_from_elements_at_0_K_eV": {"Se": -0.16, "P": 0.0}, "in_equilibrium_with": ["solid PSe from the Materials Project"]}, "unpaired_electrons": {"+1": 0, "0": 1}}, "ground_state": {"method": "r²SCAN+rVV10", "program": "our DFT code", "energy_above_hull_meV_per_atom": 0, "magnetic_order": "none"}, "notes_on_the_results": {"notes": ["Aligned by the mean electrostatic potential, HSE06's valence-band top lies 0.24 eV below r²SCAN+rVV10's, and its conduction-band bottom 0.16 eV above r²SCAN+rVV10's, whose gap is 0.01 eV with the supercell's settings. Since its bands meet or nearly do, r²SCAN+rVV10's edges needn't be the same states as HSE06's, so whatever rests on them is rough. Unless it is said below, a deep level stays put while those edges move, so its depth changes by that edge's shift.", "With r²SCAN+rVV10, VASP also relaxed the states that are stable or nearly so in a larger supercell, of 96 atoms whose images lie 13.3 Å apart, and corrected them likewise. That changed their energies by +0.05 eV at +1, 0.00 eV at 0 and +0.09 eV at −1. The results include those changes, while the structures and any other state's energy are the first cell's. Counting from the valence-band top, the first cell alone gave (+1/0) at 0.17 eV.", "No negative state was found to be stable in the gap (though the crossing (0/−1) lies only 0.08 eV inside the conduction band).", "At a charge of +1, it has 3 P at 2.33 to 2.49 Å, where P had 3 P at 2.21 to 2.25 Å. At a charge of 0, with one unpaired electron and 73% of the atoms' spin on one P and one Se, it has 3 P at 2.30 to 2.78 Å, where P had 3 P at 2.21 to 2.25 Å, and lies 0.3 Å off the site.", "The level (+1/0) lies inside r²SCAN's own valence band, and would leave the gap if it moved with that edge to HSE06's. Only the nearest neighbours are listed, so longer bonds may be left out.", "The remaining notes are on the crystal's structure and ground state.", "The ground state's bands, in r²SCAN+rVV10, touch or overlap only slightly, and that functional can close a real gap."]}, "run_times": {"this_property": ["Our DFT code, r²SCAN single point, 2 runs (4 atoms): 2 s (144 k-points) and 6 s (2,646 k-points) on 4 vCPUs (AMD EPYC).", "Our DFT code, r²SCAN single point with band energies, 3 runs (4 atoms): from 3 s (576 k-points, bands at 4 k-points) to 6 s (576 k-points, bands at 429 k-points) on 4 vCPUs (AMD EPYC), summing to 12 s.", "Our DFT code, r²SCAN single point with band energies (4 atoms, 576 k-points, bands at 1,475 k-points): 5 s on 16 vCPUs (AMD EPYC).", "Our DFT code, HSE06 single point with band energies, 2 runs (4 atoms, 300 k-points): 18 s (bands at 2 k-points) and 21 s (bands at 4 k-points) on 16 vCPUs (AMD EPYC).", "Our DFT code, r²SCAN DFPT permittivity and Born charges with their ground state, stopped by an error (4 atoms, 135 k-points): 3 s on 16 vCPUs (AMD EPYC).", "Our DFT code, HSE06 DFPT permittivity and Born charges with their ground state (4 atoms, 135 k-points): 2.9 min on 16 vCPUs (AMD EPYC).", "Our DFT code, r²SCAN DFPT Γ-point phonons with their ground state (4 atoms, 135 k-points): 45 s on 4 vCPUs (AMD EPYC).", "pydefect, finite-size charge corrections, 9 runs: 2 to 3 s each on 4 vCPUs (AMD EPYC), summing to 22 s.", "Its runs, timed or not, include those on the perfect crystal, and any on an element, but not those behind its hull of competing phases."]}}